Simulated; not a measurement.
{"formula": "La2Hf2O7", "space_group": "P2_1", "property": "band gap", "method": {"name": "HSE06, without phonons or spin–orbit coupling, but for the values that name the coupling", "program": "dft"}, "notes": ["The change that spin–orbit coupling makes to the gap is from HSE06 made self-consistent with it.", "Coordinates of k are in the reciprocal axes of the conventional cell."], "values": {"band_gap_eV": 5.88, "gap_type": "direct", "valence_top_at": "zone-boundary point k = (0, 0, 0.5)", "conduction_bottom_at": "zone-boundary point k = (0, 0, 0.5)", "least_direct_gap_eV": 5.88, "band_gap_with_spin_orbit_eV": 5.86, "least_direct_gap_with_spin_orbit_eV": 5.86}, "measured": ["Measured on La2Hf2O7 (Fd-3m): band gap 5.6 eV (film, photoconductivity).", "Measured on La2Hf2O7 (pyrochlore, Fd-3m): optical gap 5.55 eV (film, indirect, annealed at 950 C, transmittance Tauc plot)."], "structure": {"cell": {"a": 8.038, "b": 5.726, "c": 13.765, "beta": 98.4}, "sites": [["La", "2a", 0.1425, 0, 0.069], ["La", "2a", 0.2278, 0.4459, 0.4052], ["La", "2a", 0.2815, 0.9353, 0.6204], ["La", "2a", 0.3566, 0.441, 0.9014], ["Hf", "2a", 0.0294, 0.4462, 0.6141], ["Hf", "2a", 0.0769, 0.9481, 0.8173], ["Hf", "2a", 0.4163, 0.4544, 0.1792], ["Hf", "2a", 0.4729, 0.9464, 0.3836], ["O", "2a", 0.0165, 0.1322, 0.6816], ["O", "2a", 0.0485, 0.7262, 0.5167], ["O", "2a", 0.0852, 0.2183, 0.9137], ["O", "2a", 0.1184, 0.6634, 0.7219], ["O", "2a", 0.1283, 0.7259, 0.9295], ["O", "2a", 0.1753, 0.3622, 0.1986], ["O", "2a", 0.2245, 0.0196, 0.3953], ["O", "2a", 0.2712, 0.3574, 0.5849], ["O", "2a", 0.3255, 0.0446, 0.802], ["O", "2a", 0.3774, 0.7514, 0.1067], ["O", "2a", 0.4078, 0.2444, 0.0595], ["O", "2a", 0.4293, 0.6257, 0.3206], ["O", "2a", 0.461, 0.7261, 0.5182], ["O", "2a", 0.4924, 0.6596, 0.7255]], "relaxed_in": "r²SCAN", "starting_structure": "a calculated one from the Materials Project"}, "ground_state": {"method": "r²SCAN", "program": "dft", "energy_above_hull_meV_per_atom": 40, "band_gap_eV": 4.83, "band_gap_with_spin_orbit_eV": 4.8, "magnetic_order": "none"}, "notes_on_the_results": {"notes": ["The conduction bands are as low at Γ, to within 0.01 eV.", "The remaining notes are on the crystal's structure and ground state.", "The crystal lies 40 meV per atom above another structure of this formula, one from the Materials Project in space group Fd-3m."], "on_the_method": {"known_error": "In our tests on crystals other than halides to which it gave 4 to 6 eV, HSE06 missed 14 measured band gaps by 0.4 eV on average, nearly always too narrow, and 28 edges of absorption by as much, either way."}}, "run_times": {"this_property": ["HSE06 single point with band energies (44 atoms, 12 k-points, bands at 9 k-points): 2.2 min on 32 vCPUs (AMD EPYC).", "HSE06 single point with band energies (44 atoms, 9 k-points, bands at 2 k-points): 67 s on 16 vCPUs (AMD EPYC).", "HSE06+SOC single point with band energies (44 atoms, 9 k-points, bands at 2 k-points): 12 min on 32 vCPUs (Intel Xeon).", "Together these used 8.0 vCPU-hours."]}}